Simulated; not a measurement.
{"formula": "K(HF)(H2PO4)", "space_group": "P2_1/c", "property": "electric field gradients and quadrupole couplings", "method": {"name": "r²SCAN", "program": "dft", "known_error": "In our tests on 74 crystals, 83 quadrupole couplings of various elements lay typically 10% from the measured ones, and within 25% four times in five, though small ones can be far off."}, "notes": ["The gradients are for atoms at rest. Vzz is the tensor's principal value of largest size. A coupling is the size of eQVzz/h, for the isotope's tabulated quadrupole moment Q (Stone, IAEA, INDC(NDS)-0833, 2021). A site's number counts its element's sites in the structure's order.", "Our tests had no ²H. Where water or a CH₃, NH₃ or NH₄ group turns, a measured coupling is an average, and can be far smaller.", "The remaining notes are on the crystal's structure and ground state.", "The gap in r²SCAN is typically 20 to 30% too narrow, by our tests."], "caution": "Some of these results are doubtful; see the notes after them.", "structure": {"cell": {"a": 6.418, "b": 7.573, "c": 9.455, "beta": 101.02}, "sites": [["K", "4e", 0.1519, 0.2263, 0.0474], ["H", "4e", 0.1066, 0.5218, 0.2365], ["H", "4e", 0.3721, 0.6724, 0.4647], ["H", "4e", 0.398, -0.0154, 0.3394], ["P", "4e", 0.3844, 0.7056, 0.1709], ["O", "4e", 0.2009, 0.578, 0.1294], ["O", "4e", 0.3601, 0.6326, 0.564], ["O", "4e", 0.4012, 0.1173, 0.3507], ["O", "4e", 0.4085, 0.7207, 0.8218], ["F", "4e", 0.0351, 0.0286, 0.8164]], "relaxed_in": "r²SCAN", "starting_structure": "a measured one from the Crystallography Open Database"}, "values": {"sites": {"K": {"Vzz_1e21_V_per_m2": 1.48, "asymmetry": 0.93, "Vzz_axis": "at 69° to its shortest bond (to F)", "isotope": "39K", "quadrupole_coupling_size_MHz": 2.16, "highest_NQR_line_MHz": 1.23}, "H1": {"Vzz_1e21_V_per_m2": 1.43, "asymmetry": 0.07, "isotope": "2H", "quadrupole_coupling_size_MHz": 0.099, "highest_NQR_line_MHz": 0.076}, "H2": {"Vzz_1e21_V_per_m2": 2.66, "asymmetry": 0.12, "isotope": "2H", "quadrupole_coupling_size_MHz": 0.184, "highest_NQR_line_MHz": 0.143}, "H3": {"Vzz_1e21_V_per_m2": 2.43, "asymmetry": 0.11, "isotope": "2H", "quadrupole_coupling_size_MHz": 0.168, "highest_NQR_line_MHz": 0.131}, "P": {"Vzz_1e21_V_per_m2": -3.0, "asymmetry": 0.92}, "O1": {"Vzz_1e21_V_per_m2": 8.46, "asymmetry": 0.35, "isotope": "17O", "quadrupole_coupling_size_MHz": 5.24, "highest_NQR_line_MHz": 1.53}, "O2": {"Vzz_1e21_V_per_m2": 11.4, "asymmetry": 0.87, "isotope": "17O", "quadrupole_coupling_size_MHz": 7.07, "highest_NQR_line_MHz": 1.91}, "O3": {"Vzz_1e21_V_per_m2": 11.3, "asymmetry": 0.81, "isotope": "17O", "quadrupole_coupling_size_MHz": 6.97, "highest_NQR_line_MHz": 1.9}, "O4": {"Vzz_1e21_V_per_m2": 8.27, "asymmetry": 0.49, "isotope": "17O", "quadrupole_coupling_size_MHz": 5.12, "highest_NQR_line_MHz": 1.47}, "F": {"Vzz_1e21_V_per_m2": 15.1, "asymmetry": 0.08}}}, "ground_state": {"method": "r²SCAN", "program": "dft", "energy_above_hull_meV_per_atom": 0, "magnetic_order": "none"}, "notes_on_the_results": {"notes": ["Where the asymmetry is near 1, Vzz's sign and axis say little."]}, "run_times": {"this_property": ["r²SCAN single point with electric field gradients (40 atoms, 90 k-points): 13 s on 16 vCPUs (AMD EPYC)."]}}